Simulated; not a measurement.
{"formula": "Pr6Fe13Tl", "space_group": "I4/mcm", "property": "magnetic ground state among collinear orders", "method": {"name": "r²SCAN", "program": "our DFT code", "known_error": "On metals of V to Ni other than oxides and halides in our tests, it told rightly whether a magnet has a net moment or is an antiferromagnet in 82 of 96, made strong magnets' net moments 14% too large on average, and gave moments to 13 of 22 that have no magnetic order. Its competing phases and elements may have used any of our builds. Put on one zero, their energies agreed within 0.13 meV per atom in nine of ten, but about one magnetic run in fifty ended in another state."}, "notes": ["The moments are spins alone, and a site's is that within a sphere whose radius is about 0.4 of its atom's shortest bond.", "A label such as Pr1 counts that element's sites, in the structure's order.", "The values with spin–orbit coupling rest on a further run, with no atom moved and the spins started along c. All the others leave it out. That run, and the one without it on the same k-points, are VASP's in r²SCAN, since our DFT code can't add it with our PAW files that hold 4f electrons in the core. VASP's hold them there too.", "Moments that are too large can reverse the polarisation's sign, as they do in iron.", "Pr is calculated as trivalent, with its 4f electrons held in the core, so their moment and levels are left out. Its PAW file is pslibrary's, regenerated with an added f projector that was set by agreement with VASP.", "r²SCAN puts the magnetic metals Cr, Fe and Co too low in energy beside many of their compounds, so one that has been made can seem unstable, most of all where that element is among its competing phases.", "In our tests r²SCAN made most magnetic metals' net moments too large, a few by over half. A weak moment can be several times too large, and even a large one may not be real.", "The ground state's values with spin–orbit coupling are our DFT code's without it, plus the changes that VASP finds in r²SCAN, since our DFT code can't add it with our PAW files that hold 4f electrons in the core."], "caution": "Some of these results are doubtful; see the notes after them.", "values": {"magnetic_order_without_4f_moments": "ferromagnetic", "kind_of_order_is_decided_in_this_method": false, "net_moment_without_4f_moments_μB_per_formula_unit": 29.86, "magnetisation_without_4f_moments_T": 0.88, "site_moments_without_4f_moments_μB": {"Pr1": -0.37, "Pr2": -0.29, "Fe1": 2.51, "Fe2": 2.78, "Fe3": 2.9, "Fe4": 2.73, "Tl": 0.09}, "spin_polarisation_at_fermi_level_percent_without_4f_moments": -51, "with_spin_orbit": {"sizes_of_spin_moments_without_4f_moments_μB": {"Pr": 0.31, "Fe": {"from": 2.5, "to": 2.9}}, "net_spin_moment_without_4f_moments_μB_per_formula_unit": 30.12}, "without_it_on_the_same_k_points": {"sizes_of_spin_moments_without_4f_moments_μB": {"Pr": 0.32, "Fe": {"from": 2.5, "to": 2.9}}, "net_spin_moment_without_4f_moments_μB_per_formula_unit": 29.84}, "list_of_orders": [{"order": "spins opposed in none of the Fe1–Fe2 pairs at 2.43 Å, none of the Fe2–Fe4 pairs at 2.49 Å, none of the Fe1–Fe3 pairs at 2.52 Å and all of the Fe3–Fe3 pairs at 7.88 Å", "energy_meV_per_magnetic_atom": -2.1}, {"order": "parallel spins", "energy_meV_per_magnetic_atom": 0}, {"order": "spins opposed in none of the Fe1–Fe2 pairs at 2.43 Å, all of the Fe2–Fe4 pairs at 2.49 Å, none of the Fe1–Fe3 pairs at 2.52 Å and none of the Fe3–Fe3 pairs at 7.88 Å", "energy_meV_per_magnetic_atom": 172}, {"order": "spins opposed in all of the Fe1–Fe2 pairs at 2.43 Å, none of the Fe2–Fe4 pairs at 2.49 Å, none of the Fe1–Fe3 pairs at 2.52 Å and none of the Fe3–Fe3 pairs at 7.88 Å", "energy_meV_per_magnetic_atom": 250}]}, "structure": {"cell": {"a": 8.13, "c": 24.016}, "sites": [["Pr", "8f", 0, 0, 0.1061], ["Pr", "16l", 0.1614, 0.6614, 0.1861], ["Fe", "4d", 0, 0.5, 0], ["Fe", "16k", 0.067, 0.2086, 0], ["Fe", "16l", 0.112, 0.612, 0.4096], ["Fe", "16l", 0.1784, 0.6784, 0.0569], ["Tl", "4a", 0, 0, 0.25]], "relaxed_in": "r²SCAN", "starting_structure": "a calculated one from the Materials Project"}, "ground_state": {"method": "r²SCAN", "program": "our DFT code", "energy_above_hull_meV_per_atom": 27}, "notes_on_the_results": {"notes": ["By their coarse meshes of k-points, the list's energies can be several meV off.", "The polarisation is averaged over about 0.1 eV, and is negative since it favours the minority spin.", "The magnetic order is undecided, since the lowest states are too close to rank with confidence. One of them has opposed spins and no net moment, and the values are for another. The opposed moments on Pr are too small to count in the order's name, and over 0.5 μB they would make it ferrimagnetic.", "No state is clearly lower than this one, of those found from 32 collinear starts. The list's distances and energies, per Fe, are from rougher runs with fewer k-points, on the structure relaxed from parallel spins. With the two compared states relaxed and with the full k-points, the best other state lies 0.8 meV per Fe lower. That is so slight that parallel spins are shown by convention. The list leaves out further states, from +176 up."]}}